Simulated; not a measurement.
{"series": "A free film of monoclinic (P2₁/c) HfO2 with (001) faces, 2 layers of cations thick, at its crystal's own lattice, with both faces ended alike", "what_changes": "the ending", "about": "These values are gathered from the members' own records, and the series may have further members that aren't given here. A pair of members is compared in the methods that have both. The methods disagree on it if two put it in opposite orders, each by more than any stated margin, and it's otherwise too close to tell if one is within that margin. Signs are counted likewise. A percentage is null where the mean size is within the margin. Agreement between methods doesn't show that they're right.", "quantities": [{"quantity": "the film's gap, in eV", "methods_and_checks": [{"for": ["bare"], "about": "Single points, in VASP unless another code is named, on r²SCAN+rVV10 structures that the learned potential PET-MAD searched, at 0 K with static nuclei. One-shot HSE06 is HSE06's energy and levels on r²SCAN+rVV10's orbitals, without self-consistency. The crystals' ionisation energies in HSE06, one-shot or self-consistent, against 9 from photoemission on oxides and GaN: 7% off on average (our mark is 10%), and 3 are too large in size; the changes between them are 71% off (mark 50%), and 24 of 27 go the right way. This missed our marks. A search with twice the effort, from another seed, found a lower form, by over 0.02 J/m², in 0 of 40 bare films that keep their phase. The largest gain was 0.00 J/m², or 0% of their mean surface energy. The records give the forms so found, but a film with no such start may have missed as much. One-shot gaps are wider than self-consistent ones by 10% in TiO2, 32% in CeO2, and within 5% of them in our other compounds that had both."}, {"for": ["2 × (H2O taken up) on each face"], "about": "Single points, in VASP unless another code is named, on r²SCAN+rVV10 structures that the learned potential PET-MAD searched, at 0 K with static nuclei. One-shot HSE06 is HSE06's energy and levels on r²SCAN+rVV10's orbitals, without self-consistency. The crystals' ionisation energies in HSE06, one-shot or self-consistent, against 9 from photoemission on oxides and GaN: 7% off on average (our mark is 10%), and 3 are too large in size; the changes between them are 71% off (mark 50%), and 24 of 27 go the right way. This missed our marks. A search with twice the effort, from another seed, found a lower form, by over 0.02 J/m², in 3 of 34 films with an ending or moved ions that keep their phase. The largest gain was 0.09 J/m², or 8% of their mean surface energy. The records give the forms so found, but a film with no such start may have missed as much. With hydrogen on the faces, the levels depend on which of several nearly tied arrangements is lowest. In 33 of our first 94 watered films with several forms, those within 0.1 eV of each other differed by over 0.5 eV in the vacuum's step, and by up to 1.9 eV, or 30% of an ionisation energy. One-shot gaps are wider than self-consistent ones by 10% in TiO2, 32% in CeO2, and within 5% of them in our other compounds that had both."}, {"for": ["2 × (O replaced by 2 F) on each face"], "about": "Single points, in VASP unless another code is named, on r²SCAN+rVV10 structures that the learned potential PET-MAD searched, at 0 K with static nuclei. One-shot HSE06 is HSE06's energy and levels on r²SCAN+rVV10's orbitals, without self-consistency. The crystals' ionisation energies in HSE06, one-shot or self-consistent, against 9 from photoemission on oxides and GaN: 7% off on average (our mark is 10%), and 3 are too large in size; the changes between them are 71% off (mark 50%), and 24 of 27 go the right way. This missed our marks. A search with twice the effort, from another seed, found a lower form, by over 0.02 J/m², in 3 of 34 films with an ending or moved ions that keep their phase. The largest gain was 0.09 J/m², or 8% of their mean surface energy. The records give the forms so found, but a film with no such start may have missed as much. One-shot gaps are wider than self-consistent ones by 10% in TiO2, 32% in CeO2, and within 5% of them in our other compounds that had both."}], "members": [{"member": "bare", "note": "A film that we count as having left this phase is 0.49 J/m² lower in r²SCAN+rVV10. Any faces with which it leaves its phase are passed over, so its faces needn't be those that it has at other thicknesses.", "r²SCAN+rVV10": 3.89, "one-shot HSE06": 5.0, "HSE06": 4.86}, {"member": "2 × (H2O taken up) on each face", "note": "The bare film that its change counts from is only metastable, 0.49 J/m² over one that has left the phase, in r²SCAN+rVV10.", "r²SCAN+rVV10": 4.92, "one-shot HSE06": 6.17, "HSE06": 6.08}, {"member": "2 × (O replaced by 2 F) on each face", "note": "The bare film that its change counts from is only metastable, 0.49 J/m² over one that has left the phase, in r²SCAN+rVV10.", "r²SCAN+rVV10": 5.76, "one-shot HSE06": 7.07, "HSE06": 6.99}], "agreement": {"margin": 0.05, "all methods": {"on_each_member's_sign": {"agree": 3, "disagree": 0}, "on_each_pair's_order": {"agree": 3, "disagree": 0}}, "one-shot HSE06 against r²SCAN+rVV10": {"on_each_member's_sign": {"agree": 3, "disagree": 0}, "on_each_pair's_order": {"agree": 3, "disagree": 0}, "mean_difference": 1.22, "mean_absolute_difference_as_percent_of_the_mean_size": 25.2, "mean_absolute_difference_in_changes_between_members_as_percent_of_their_mean_size": 10.7}, "HSE06 against r²SCAN+rVV10": {"on_each_member's_sign": {"agree": 3, "disagree": 0}, "on_each_pair's_order": {"agree": 3, "disagree": 0}, "mean_difference": 1.12, "mean_absolute_difference_as_percent_of_the_mean_size": 23.1, "mean_absolute_difference_in_changes_between_members_as_percent_of_their_mean_size": 13.9}}}, {"quantity": "the crystal's ionisation energy through the film's faces, as their mean, in eV", "methods_and_checks": [{"for": ["bare"], "about": "Single points, in VASP unless another code is named, on r²SCAN+rVV10 structures that the learned potential PET-MAD searched, at 0 K with static nuclei. One-shot HSE06 is HSE06's energy and levels on r²SCAN+rVV10's orbitals, without self-consistency. The crystals' ionisation energies in HSE06, one-shot or self-consistent, against 9 from photoemission on oxides and GaN: 7% off on average (our mark is 10%), and 3 are too large in size; the changes between them are 71% off (mark 50%), and 24 of 27 go the right way. This missed our marks. A search with twice the effort, from another seed, found a lower form, by over 0.02 J/m², in 0 of 40 bare films that keep their phase. The largest gain was 0.00 J/m², or 0% of their mean surface energy. The records give the forms so found, but a film with no such start may have missed as much. One-shot gaps are wider than self-consistent ones by 10% in TiO2, 32% in CeO2, and within 5% of them in our other compounds that had both."}, {"for": ["2 × (H2O taken up) on each face"], "about": "Single points, in VASP unless another code is named, on r²SCAN+rVV10 structures that the learned potential PET-MAD searched, at 0 K with static nuclei. One-shot HSE06 is HSE06's energy and levels on r²SCAN+rVV10's orbitals, without self-consistency. The crystals' ionisation energies in HSE06, one-shot or self-consistent, against 9 from photoemission on oxides and GaN: 7% off on average (our mark is 10%), and 3 are too large in size; the changes between them are 71% off (mark 50%), and 24 of 27 go the right way. This missed our marks. A search with twice the effort, from another seed, found a lower form, by over 0.02 J/m², in 3 of 34 films with an ending or moved ions that keep their phase. The largest gain was 0.09 J/m², or 8% of their mean surface energy. The records give the forms so found, but a film with no such start may have missed as much. With hydrogen on the faces, the levels depend on which of several nearly tied arrangements is lowest. In 33 of our first 94 watered films with several forms, those within 0.1 eV of each other differed by over 0.5 eV in the vacuum's step, and by up to 1.9 eV, or 30% of an ionisation energy. One-shot gaps are wider than self-consistent ones by 10% in TiO2, 32% in CeO2, and within 5% of them in our other compounds that had both."}, {"for": ["2 × (O replaced by 2 F) on each face"], "about": "Single points, in VASP unless another code is named, on r²SCAN+rVV10 structures that the learned potential PET-MAD searched, at 0 K with static nuclei. One-shot HSE06 is HSE06's energy and levels on r²SCAN+rVV10's orbitals, without self-consistency. The crystals' ionisation energies in HSE06, one-shot or self-consistent, against 9 from photoemission on oxides and GaN: 7% off on average (our mark is 10%), and 3 are too large in size; the changes between them are 71% off (mark 50%), and 24 of 27 go the right way. This missed our marks. A search with twice the effort, from another seed, found a lower form, by over 0.02 J/m², in 3 of 34 films with an ending or moved ions that keep their phase. The largest gain was 0.09 J/m², or 8% of their mean surface energy. The records give the forms so found, but a film with no such start may have missed as much. One-shot gaps are wider than self-consistent ones by 10% in TiO2, 32% in CeO2, and within 5% of them in our other compounds that had both."}], "members": [{"member": "bare", "note": "A film that we count as having left this phase is 0.49 J/m² lower in r²SCAN+rVV10. Any faces with which it leaves its phase are passed over, so its faces needn't be those that it has at other thicknesses.", "r²SCAN+rVV10": 7.42, "one-shot HSE06": 8.16, "HSE06": 8.15}, {"member": "2 × (H2O taken up) on each face", "note": "The bare film that its change counts from is only metastable, 0.49 J/m² over one that has left the phase, in r²SCAN+rVV10.", "r²SCAN+rVV10": 6.3, "one-shot HSE06": 7.03, "HSE06": 7.01}, {"member": "2 × (O replaced by 2 F) on each face", "note": "The bare film that its change counts from is only metastable, 0.49 J/m² over one that has left the phase, in r²SCAN+rVV10.", "r²SCAN+rVV10": 9.65, "one-shot HSE06": 10.39, "HSE06": 10.51}], "agreement": {"margin": 0.05, "all methods": {"on_each_member's_sign": {"agree": 3, "disagree": 0}, "on_each_pair's_order": {"agree": 3, "disagree": 0}}, "one-shot HSE06 against r²SCAN+rVV10": {"on_each_member's_sign": {"agree": 3, "disagree": 0}, "on_each_pair's_order": {"agree": 3, "disagree": 0}, "mean_difference": 0.737, "mean_absolute_difference_as_percent_of_the_mean_size": 9.5, "mean_absolute_difference_in_changes_between_members_as_percent_of_their_mean_size": 0.3}, "HSE06 against r²SCAN+rVV10": {"on_each_member's_sign": {"agree": 3, "disagree": 0}, "on_each_pair's_order": {"agree": 3, "disagree": 0}, "mean_difference": 0.767, "mean_absolute_difference_as_percent_of_the_mean_size": 9.8, "mean_absolute_difference_in_changes_between_members_as_percent_of_their_mean_size": 4.5}}}, {"quantity": "the mean surface stress, in N/m", "methods_and_checks": [{"for": ["bare"], "about": "Single points, in VASP unless another code is named, on r²SCAN+rVV10 structures that the learned potential PET-MAD searched, at 0 K with static nuclei. One-shot HSE06 is HSE06's energy and levels on r²SCAN+rVV10's orbitals, without self-consistency. It hasn't been checked against measurements. A search with twice the effort, from another seed, found a lower form, by over 0.02 J/m², in 0 of 40 bare films that keep their phase. The largest gain was 0.00 J/m², or 0% of their mean surface energy. The records give the forms so found, but a film with no such start may have missed as much."}, {"for": ["2 × (H2O taken up) on each face", "2 × (O replaced by 2 F) on each face"], "about": "Single points, in VASP unless another code is named, on r²SCAN+rVV10 structures that the learned potential PET-MAD searched, at 0 K with static nuclei. One-shot HSE06 is HSE06's energy and levels on r²SCAN+rVV10's orbitals, without self-consistency. It hasn't been checked against measurements. A search with twice the effort, from another seed, found a lower form, by over 0.02 J/m², in 3 of 34 films with an ending or moved ions that keep their phase. The largest gain was 0.09 J/m², or 8% of their mean surface energy. The records give the forms so found, but a film with no such start may have missed as much."}], "members": [{"member": "bare", "note": "A film that we count as having left this phase is 0.49 J/m² lower in r²SCAN+rVV10. Any faces with which it leaves its phase are passed over, so its faces needn't be those that it has at other thicknesses.", "r²SCAN+rVV10": 1.94}, {"member": "2 × (H2O taken up) on each face", "note": "The bare film that its change counts from is only metastable, 0.49 J/m² over one that has left the phase, in r²SCAN+rVV10.", "r²SCAN+rVV10": 0.77}, {"member": "2 × (O replaced by 2 F) on each face", "note": "The bare film that its change counts from is only metastable, 0.49 J/m² over one that has left the phase, in r²SCAN+rVV10.", "r²SCAN+rVV10": 0.28}]}]}